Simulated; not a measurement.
{"formula": "Cu2AuAl2", "space_group": "C2/m", "property": "optical response and colour of a metal", "method": {"name": "r²SCAN", "program": "dft", "known_error": "In our tests on 21 metals, its reflectance near 633 nm missed the measured one by 4 percentage points in the median, but by 19 to 28 in copper, TiN and AuAl₂, and in an earlier test by 38 in VN."}, "notes": ["The spectrum is that of independent particles, without local fields or spin–orbit coupling. The free electrons' damping isn't calculated, but taken as 0.1 eV. The transitions between bands are smeared by 0.1 eV, and their lifetimes, which would smooth peaks and dips, are left out.", "A reflectance is a flat surface's at normal incidence, and the colour is that of its mirror reflection in daylight. They and ε are means over polarisations. The film is free-standing and has that mean ε, and the sunlight is AM1.5G. The sphere is far smaller than the wavelength, and a value for a range is a mean over photon energy.", "r²SCAN puts the filled d bands of Cu and Au too high, so any transitions from them begin too low, in a true metal by some tenths of an eV.", "The lowest plasmon is taken as the first energy at which ε₁ rises through zero with an ε₂ under 2, or under 5 if that zero is sharp. The strongest peak of energy loss can lie far higher. Over 8 eV ε₁ often grazes zero, so the plasmon can be many eV wide, and another zero could have counted. Its energy hasn't been tested against measurement."], "caution": "The crystal's structure or ground state is in some doubt; see the notes after the results.", "values": {"unscreened_plasma_energy_of_free_electrons_eV": 6.4, "least_unscreened_plasma_energy_over_polarisations_eV": 5.29, "polarisation_of_plasmon_and_onset": "in the direction in which the crystal conducts best", "lowest_plasmon_eV": 15.37, "interband_onset_eV": null, "reflectance_percent": {"450 nm": 62, "550 nm": 63, "633 nm": 66, "650 nm": 66}, "permittivity_at_633_nm": {"ε1": -11, "ε2": 20}, "interband_ε2": {"0.5 eV": 23, "0.75 eV": 43, "1 eV": 64, "1.25 eV": 40, "1.5 eV": 30, "2 eV": 19, "3 eV": 12, "5 eV": 6.3}, "plasmonic_quality_−ε1/ε2_at_633_nm": 0.54, "colour_CIELAB": {"L*": 84, "a*": 0, "b*": 1, "C*": 1}, "sunlight_absorbed_by_an_opaque_piece_percent": 31, "daylight_through_a_10_nm_film_percent": 21, "width_of_hyperbolic_range_eV": 0.0, "absorption_of_a_small_sphere_in_water_um2_per_um3": {"400 to 700 nm": 14, "700 to 1350 nm": 3.7}, "mean_interband_ε2_from_800_to_2500_nm": 42}, "structure": {"cell": {"a": 8.507, "b": 3.49, "c": 6.432, "beta": 133.43}, "sites": [["Cu", "4i", 0.19, 0, 0.5859], ["Au", "2a", 0, 0, 0], ["Al", "4i", 0.4121, 0, 0.2237]], "relaxed_in": "r²SCAN", "starting_structure": "a calculated one from the Alexandria database"}, "ground_state": {"method": "r²SCAN", "program": "dft", "energy_above_hull_meV_per_atom": 72, "magnetic_order": "none"}, "notes_on_the_results": {"notes": ["The free electrons' plasma energy is 6.40 eV (7.4 along b, 6.4 at 16° from a and 5.3 at 59° from c). The plasmon is given for light polarised in the direction in which the crystal conducts best. With the transitions between bands, the lowest plasmon lies at 15.37 eV, where that polarisation's ε₁ rises through zero and ε₂, with the free electrons' part, is 1.1.", "Up to 8 eV, the mean ε₂ of the transitions between bands has a local peak of 65 at 1.0 eV. For light polarised in the direction in which the crystal conducts best, the ε₂ of the transitions between bands is already over 1 at 0.3 eV, the lowest energy that is looked at, so no onset is given. A clear window, in which it stays under 1 just above the plasmon, is looked for only where the plasmon lies under 5 eV.", "At 633 nm, by axis, ε is −21 + 19i at 13° from c, −13 + 22i along b and 1.3 + 19i at 30° from a. Depending on the polarisation, the reflectance runs from 52 to 76%, a contrast of 25 points by the unrounded values.", "The absorption of a small sphere of it in water has no strong, clear peak between 0.5 and 5 eV, but rises to 85 μm² per μm³ by 5 eV. The sphere's plasmon needs ε₁ near −3.5 and a small ε₂.", "From 1.78 eV to 2.51 eV, ε₁ is negative for one polarisation and positive for another, and that is the widest of several such stretches. But to count as hyperbolic it has to be larger in size than ε₂ in both, and no such range is 0.05 eV wide. Within that stretch it comes nearest at 2.16 eV, where ε is −15 + 16i at 13° from c and 3.1 + 20i at 31° from a.", "The remaining notes are on the crystal's structure and ground state.", "The crystal's relaxation moved far from the starting structure."]}, "run_times": {"this_property": ["r²SCAN single point with independent-particle optics (5 atoms, 900 k-points, 450-point k-mesh for the optics, 56 bands, k·p interpolation between the k-points): 91 s on 4 vCPUs (Intel Xeon)."]}}